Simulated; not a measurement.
{"formula": "RbLi2AsSe4", "space_group": "I-42m", "property": "orbital make-up of the electronic states", "method": {"name": "r²SCAN+rVV10, with Löwdin's projections of the states", "program": "our DFT code", "known_error": "In our tests on 61 crystals, our DFT code and VASP agreed within 0.05 eV on a centre and 1 point on a share nine times in ten, but another choice of orbitals often changes a share by 10 to 60% of itself, and typically moves a centre by 0.1 eV, or by 0.3 for an early metal's d and 0.7 for a metal's p."}, "notes": ["Our DFT code projects the states on free atoms' orbitals, made orthogonal by Löwdin's method, and our own script averages over energy, so counts and shares are approximate.", "A shell's centre is the mean energy of the middle 80% of its filled states, over all its element's atoms, and its marks are the means around their 10% and 90% points. Its count includes its share of the bonds, so a formally empty shell has one too.", "Energies are from the valence-band top, and states are counted down to −17 eV. A shell may have gaps between its marks, so its centre is a mean and needn't be a level. Weight in a distant band can pull a mark far out, and the centre too.", "The shares of the highest filled and the lowest empty state are means over any states that are degenerate with them. Those within 0.3 eV can differ, since a flatter band nearby can outweigh that state.", "The rest of the states lies in shells that aren't named, such as most elements' outer s, or in no orbital, as between the atoms. Most metals' empty p shells aren't projected on, so their neighbours' counts and shares take in part of that weight.", "These states are calculated without spin–orbit coupling, which would split Rb 4p and Se 4p.", "The remaining notes are on the crystal's structure and ground state.", "The gap in r²SCAN+rVV10 is typically 20 to 30% too narrow, by our tests."], "values": {"filled_shells": {"Rb 4p": {"electrons_per_atom": 6.0, "centre_eV": -9.76, "lower_mark_eV": -9.9, "upper_mark_eV": -9.5}, "As 4s": {"electrons_per_atom": 1.5, "centre_eV": -12.16, "lower_mark_eV": -14.6, "upper_mark_eV": -8.6}, "As 4p": {"electrons_per_atom": 2.8, "centre_eV": null, "lower_mark_eV": null, "upper_mark_eV": -3.6}, "Se 4p": {"electrons_per_atom": 4.8, "centre_eV": -1.59, "lower_mark_eV": -4.5, "upper_mark_eV": -0.3}}, "shares_within_0.3_eV_of_the_valence_band_top_percent": {"Se 4p": 98, "the rest": 2}, "shares_within_0.3_eV_of_the_conduction_band_bottom_percent": {"Se 4p": 68, "As 4s": 23, "As 4p": 1, "the rest": 9}, "shares_of_the_highest_filled_state_percent": {"Se 4p": 99, "the rest": 1}, "shares_of_the_lowest_empty_state_percent": {"Se 4p": 67, "As 4s": 23, "the rest": 9}}, "structure": {"cell": {"a": 6.991, "c": 8.627}, "sites": [["Rb", "2a", 0, 0, 0], ["Li", "4d", 0, 0.5, 0.25], ["As", "2b", 0, 0, 0.5], ["Se", "8i", 0.1923, 0.1923, 0.3449]], "relaxed_in": "r²SCAN+rVV10", "starting_structure": "a calculated one from the Alexandria database"}, "ground_state": {"method": "r²SCAN+rVV10", "program": "our DFT code", "energy_above_hull_meV_per_atom": 9, "magnetic_order": "none"}, "notes_on_the_results": {"notes": ["Part of As 4p lies far down, among the s bands, which pull its lower mark down to −12.3 eV, and can pull its centre too, which comes out at −5.57 eV, so neither is given as a value.", "The highest energy at which Rb 4p holds most of the states is −9.63 eV, and the next band begins 0.65 eV above that."]}, "run_times": {"this_property": ["Our DFT code, r²SCAN+rVV10 single point with density of states (8 atoms, 5×5×5 k-mesh, 11×11×11 k-mesh for the density of states): 28 s on 16 vCPUs (Intel Xeon)."]}}